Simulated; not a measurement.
{"formula": "Sc5Ge3", "space_group": "P6_3/mcm", "property": "an error bar on a formation energy", "method": {"name": "BEEF-vdW's ensemble, starting from the crystal as relaxed in r²SCAN", "program": "VASP 6.6.1", "settings": {"compare": "elements"}, "run_in": "BEEF-vdW", "as_run": ["Energies in BEEF-vdW, by VASP. Each spread is one standard deviation over its ensemble of functionals, with the structures and densities held.", "The crystal was relaxed again in BEEF-vdW, without spin, as its ground state had no moments, and its volume grew by 0.8%."], "by_quantity": ["formation energy: BEEF-vdW, with its ensemble's spread"], "in_general": "The crystal, its elements and competing phases are relaxed in BEEF-vdW, which has an ensemble of variants (Wellendorff et al., 2012). All variants are GGAs with the same dispersion, so their spread misses shared errors. Of our 124 nonmagnetic compounds, 65% had a measured enthalpy within one spread. BEEF-vdW's formation enthalpies averaged 0.18 eV per atom too shallow for insulators, 0.12 for carbides, nitrides and borides, and about right for intermetallics. VASP gives the energies, their parts, forces and stresses, and ASE makes the ensemble's members from the parts. Our own scripts step the structures to their minima, take differences between phases, and work out the members' spread and shares."}, "notes": ["Energies in BEEF-vdW, by VASP. Each spread is one standard deviation over its ensemble of functionals, with the structures and densities held.", "It wasn't set against any competing phase."], "structure": {"cell": {"a": 7.936, "c": 5.902}, "sites": [["Sc", "4d", "1/3", "2/3", 0], ["Sc", "6g", 0.2412, 0, 0.25], ["Ge", "6g", 0.607, 0, 0.25]], "relaxed_in": "r²SCAN", "starting_structure": "a calculated one from the Materials Project"}, "values": {"formation_energy_in_BEEF-vdW_in_eV_per_atom": -0.812, "spread_of_the_formation_energy_over_BEEF-vdW's_ensemble_in_eV_per_atom": 0.108}, "notes_on_the_results": {"notes": ["The crystal was relaxed again in BEEF-vdW, without spin, as its ground state had no moments, and its volume grew by 0.8%.", "Formation energy: −0.812 eV per atom, with a spread of 0.108, from hcp Sc (space group P6_3/mmc, ferromagnetic in BEEF-vdW, unlike the real metal) and Ge (space group Fd-3m)."], "on_the_method": {"uncertainty_of_the_calculation": {"formation energy": "0.11 eV per atom"}}}, "run_times": {"this_calculation": ["VASP, BEEF-vdW single point, 2 runs (16 atoms): 45 s (3×3×3 k-mesh, light settings) and 91 s (175 k-points) on 32 vCPUs.", "The learned potential PET-OMat, finite-difference Hessian to precondition DFT's relaxation (16 atoms): 11 s on 4 vCPUs (Intel Xeon).", "VASP, BEEF-vdW relaxation (16 atoms, 80 k-points, 3 steps): 3.3 min on 32 vCPUs (Intel Xeon).", "VASP, BEEF-vdW single point with its error ensemble (16 atoms, 175 k-points): 3.5 min on 32 vCPUs (AMD EPYC).", "VASP, BEEF-vdW single point with its error ensemble, 2 runs (2 atoms): 20 s (13×13×13 k-mesh) and 95 s (2,560 k-points, spin-polarised) on 16 vCPUs (AMD EPYC).", "Together these used 5.3 vCPU-hours."]}}